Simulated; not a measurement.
{"fragment": "(CH3)3CNH2", "formula": "C4H11N", "covered_by": "C2H5*, 5 in the cell, or 4.9 a nm²", "face": "Ru(0001)", "about": "Part of a network of reactions for the thermal atomic layer deposition of Ru on itself. The slab was cut from the crystal at rev-vdW-DF2's lattice (a = 2.711, c = 4.276 Å), and is 6.4 Å thick, with its lowest 50% of atoms held. In rev-vdW-DF2's tests of this slab with Cl, CO and an adatom, a finer k-mesh than the energies' moved an energy of adsorption by up to 0.01 eV (0.5%), a wider cell (where the site was the same) by 0.01 eV (0.6%), and more held layers by 0.07 eV (3.3%), where the percentages are of those energies' mean size.", "method": "Plane-wave PAW DFT in our DFT code. rev-vdW-DF2 made the structures and vibrations, from starts that learned potentials proposed, and r²SCAN+rVV10, optB88-vdW and RPBE are single points on those structures. optB88-vdW is close kin to rev-vdW-DF2, so their agreement shows little. RPBE has no dispersion, so it binds large fragments too weakly, to the slab and to each other. A star marks what is adsorbed. Energies are electronic, with no zero-point energy unless they say so. PET-MAD ran with D3 dispersion. The slab is Ru64, with its lowest 32 atoms held, in a cell of 1.02 nm² by 25 Å, with a dipole correction. Its k-mesh is 2×2 shifted for structures and 3×3 shifted for energies, which are extrapolated from a Gaussian smearing of 0.2 eV. Each energy had a search for lower electronic states. rev-vdW-DF2's also tested for a magnet, and the other methods have spin only where it found one. In a bond or a structure the slab's atoms are marked (s) and the layer's (l), and z is from the slab's highest atom under the layer alone. Atoms count as bonded within 1.22 times the sum of their covalent radii plus 0.1 Å, and hollows of different stacking aren't told apart. Wavenumbers are with the slab held still, so by the reduced mass the stretch of a bond to one of its atoms is too low, by up to about half where that atom is much the lighter. The layer is held still too, so the stretch of a heavy atom's bond to one of its light atoms can be several times too low. The layer's copies are spectators, and whatever the equation names is added to them. Every structure has that same count, which stay whole on the slab but are arranged anew, and its energy is taken against the layer alone, as its own search arranged it, which needn't be the lowest way. What is added can squeeze the spectators into the rest of a small cell, which can cost more than on a wide face at this coverage. Only a metal atom that is added, bare or in a complex, may bond to spectators, and not if one of its ligands is their like. Any other bond to one counts as another species, and so as another step. Whether such a layer would form, or last at a process's temperature, isn't tested here.", "the_layer_alone_in_rev-vdW-DF2": {"copies_by_their_bonds": {"C to 3 Ru; H to 1 Ru": 2, "C to 2 Ru": 1, "C to 3 Ru; H to 1 Ru (×2)": 1, "C to 1 Ru": 1}}, "known_errors": ["Against 9 binding energies of H, O and small molecules on Ru, Rh and Ir, derived from measurements, the mean absolute error was 0.33 eV (29% of the mean size) in rev-vdW-DF2, 0.49 (43%) in r²SCAN+rVV10, 0.33 (29%) in optB88-vdW and 0.29 (25%) in RPBE. In rev-vdW-DF2, all of them were too strong. RPBE's error is mostly that of NH₃ and two alkanes, which it binds too weakly or not at all. In rev-vdW-DF2, 7 differences between them of over 0.2 eV (0.61 on average) were 25% off, and 100% had the right sign. So rev-vdW-DF2 missed our pass mark (0.2 eV and 25%, with differences under 50% off and 85% right in sign). Trends between faces are barely tested. No measured case had a halogen, a precursor or a large ligand, or was on Mo or a compound.", "That check is of clean faces. Among spectators only two values were checked, water's binding among O on Ru and CO's barrier to burning among O on Rh (with 0.44 of a layer, against the measured 0.5), and the mean absolute error was 0.18 eV (20% of the mean size) in rev-vdW-DF2, 0.33 (37%) in r²SCAN+rVV10, 0.18 (21%) in optB88-vdW and 0.27 (30%) in RPBE. These are too few for a pass.", "A lower arrangement may exist. A fragment that is no step's reactant has seldom had such a start.", "Of 161 random states and tops on covered faces, a search twice as long from another seed found one lower by over 0.1 eV for 29 (18%), by 1.12 eV at most, and only a higher one for 25. It found one for 1 of the 2 that had none.", "In 14 random cases with no spin in the narrower cells, VASP's r²SCAN+rVV10 gave the saddles' heights over their two ends within 0.008 eV of this program's on average (1.0% of their mean size), and 0.04 eV at worst."], "search": "The learned potential PET-MAD relaxed 72 starts, and then 48 changes to the lowest. Another learned potential relaxed the lowest again. DFT relaxed 5 of the proposed structures.", "reaction": "(CH3)3CNH2(g) → (CH3)3CNH2*", "its_energy_eV": {"covered": {"rev-vdW-DF2": -0.51, "r²SCAN+rVV10": -0.7, "optB88-vdW": -0.75, "RPBE": 1.19, "range": "1.94 eV, 246% of their mean size (0.24 eV without RPBE)", "signs": "differ, but only by RPBE's"}, "clean": {"rev-vdW-DF2": -1.44, "r²SCAN+rVV10": -1.65, "optB88-vdW": -1.48, "RPBE": -0.3}}, "rise_from_the_clean_face_eV": {"rev-vdW-DF2": 0.93, "r²SCAN+rVV10": 0.95, "optB88-vdW": 0.74, "RPBE": 1.5, "range": "0.76 eV, 74% of their mean size (0.21 eV without RPBE)", "signs": "agree"}, "in_rev-vdW-DF2": {"bonded": "N to 1 Ru", "bonded_on_the_clean_face": "N to 1 Ru", "bonds_to_the_slab_Å": {"N14–Ru(s)": [2.28]}, "own_bonds_Å": {"C1–C5": 1.54, "C5–C6": 1.53, "C5–C10": 1.53, "C5–N14": 1.5}, "bader_charge_e": 0.09, "bader_charges_e": {"C1": 0.01, "C5": 0.32, "C6": 0.01, "C10": 0.01, "N14": -0.97}, "work_function_eV": {"the_layer_alone": 3.69, "with_it": 3.36}, "wavenumbers_cm-1": "69 90 112 125 148 190 228 274 293 315 368 404 428 503 542 734 860 902 917 933 987 993 1072 1109 1178 1234 1308 1343 1347 1372 1414 1420 1431 1434 1452 1460 1554 2909 2928 2934 2978 2992 2998 3004 3009 3021 3328 3389", "to_the_nearest_spectators_Å": ["H15–H(l) 1.87", "H16–H(l) 2.00", "H7–H(l) 2.00"], "structure_Å": "C1 0.00 0.00 4.74; H2 0.13 -0.59 5.67; H3 0.56 0.94 4.86; H4 -1.07 0.24 4.64; C5 0.50 -0.80 3.53; C6 1.99 -1.06 3.68; H7 2.41 -1.48 2.75; H8 2.19 -1.76 4.50; H9 2.53 -0.12 3.89; C10 -0.33 -2.08 3.40; H11 -0.13 -2.76 4.24; H12 -1.41 -1.84 3.40; H13 -0.12 -2.60 2.45; N14 0.30 0.04 2.30; H15 -0.67 0.37 2.33; H16 0.86 0.89 2.41; Ru(s) 0.47 -0.25 0.04; H(l) -2.48 0.26 1.85; H(l) 1.20 2.68 3.24; H(l) 1.73 -3.08 1.75"}, "run_times": ["a search for a fragment's layers with the learned potential PET-MAD (141 atoms): 2,943 s on 16 vCPUs (AMD EPYC).", "anneals by molecular dynamics, and relaxations with a learned potential, and not DFT (99 atoms): 108 s on one shared H100.", "relaxations with a learned potential, and not DFT, 2 runs (99 to 115 atoms): 2 s each on one shared H100.", "rev-vdW-DF2 relaxation of a slab in our DFT code, 10 runs (99 to 115 atoms): 84 to 321 s each on 16 vCPUs (AMD EPYC, Intel Xeon).", "rev-vdW-DF2 single point on a slab in our DFT code, with a search for lower electronic states, 3 runs (99 to 115 atoms): 53 to 383 s each on 16 vCPUs (AMD EPYC, Intel Xeon).", "a search for a fragment's poses with the learned potential PET-MAD (80 atoms): 494 s on 16 vCPUs (AMD EPYC).", "a search for a fragment's poses among spectators with the learned potential PET-MAD (115 atoms): 972 s on 16 vCPUs (AMD EPYC).", "r²SCAN+rVV10 single point on a slab in our DFT code, with a search for lower electronic states, 2 runs (99 to 115 atoms): 129 to 234 s each on 16 vCPUs (AMD EPYC).", "optB88-vdW single point on a slab in our DFT code, with a search for lower electronic states, 2 runs (99 to 115 atoms): 46 to 90 s each on 16 vCPUs (AMD EPYC).", "RPBE single point on a slab in our DFT code, with a search for lower electronic states, 2 runs (99 to 115 atoms): 39 to 54 s each on 16 vCPUs (AMD EPYC, Intel Xeon).", "rev-vdW-DF2 force constants of an adsorbate by finite differences in our DFT code, 3 runs (115 atoms): 688 to 1,224 s each on 16 vCPUs (AMD EPYC, Intel Xeon)."]}